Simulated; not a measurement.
{"formula": "Zr2V4Zn3C3", "space_group": "C2/c", "property": "Bader charges", "method": {"name": "r²SCAN, with Bader's analysis of the density", "program": "our DFT code", "known_error": "In our tests on over 100 crystals, our DFT code's and VASP's mean charges of an element differed by 0.01 e in the median, and by about 0.3 e at most, in perchlorates, where our DFT code's match a calculation with all the electrons."}, "notes": ["A Bader charge is not an oxidation state: in a salt it's usually smaller, and in an alloy it also counts how the atoms share the space.", "Our own script averages the atoms' charges, and gives any maximum of the density on a bond between two like atoms of a non-metal or metalloid to those atoms.", "Electrons between the atoms, as in an electride, count as an atom's unless the density has a maximum there."], "caution": "The crystal's structure or ground state is in some doubt; see the notes after the results.", "values": {"mean_charges_e": {"Zr": 1.63, "V": 1.15, "Zn": -0.74, "C": -1.89}, "mean_basin_volumes_Å3": {"Zr": 14.1, "V": 9.9, "Zn": 17.5, "C": 11.5}}, "structure": {"cell": {"a": 9.068, "b": 5.227, "c": 13.434, "beta": 103.17}, "sites": [["Zr", "8f", 0.0413, 0.0801, 0.8859], ["V", "8f", 0.1093, 0.4065, 0.0766], ["V", "8f", 0.229, 0.4215, 0.4234], ["Zn", "4e", 0, 0.4282, 0.25], ["Zn", "8f", 0.2452, 0.1602, 0.2519], ["C", "4c", 0.25, 0.25, 0], ["C", "8f", 0.086, 0.2583, 0.4999]], "relaxed_in": "r²SCAN", "starting_structure": "a calculated one from the Open Quantum Materials Database"}, "ground_state": {"method": "r²SCAN", "program": "our DFT code", "energy_above_hull_meV_per_atom": 0, "magnetic_order": "ferromagnetic", "kind_of_order_is_decided_in_this_method": false}, "notes_on_the_results": {"notes": ["The remaining notes are on the crystal's structure and ground state.", "The magnetic order is undecided, since a rougher run with opposed spins, which are slight within the atomic spheres, ended near or below parallel spins and wasn't followed up. DFT often gives a metal weak moments that the real one lacks, so this one's may not be real."]}, "run_times": {"this_property": ["Our DFT code, r²SCAN single point with Bader charges (24 atoms, 300 k-points, spin-polarised): 5.7 min on 16 vCPUs (Intel Xeon)."]}}